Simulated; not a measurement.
{"formula": "Ba3B2S6", "space_group": "C2/c", "property": "lattice thermal conductivity", "of": {"temperature_K": 600}, "method": {"name": "the phonons' Boltzmann equation with three-phonon, four-phonon and isotope scattering, and wave-like tunnelling between branches, on forces from r²SCAN+rVV10", "program": "The DFT code, phono3py 4.13 and FourPhonon 1.3, with our own scripts for the force constants", "known_error": "In our test of r²SCAN near 300 K on 7 crystals with such strongly damped phonons, it was typically a factor of 1.4 from the measured value, and mostly too low."}, "notes": ["The crystal is taken as perfectly ordered, and any mixing of its elements on one kind of site, as in a solid solution, would usually lower the conductivity, and greatly if their masses differ widely.", "The conductivity is a mean over directions, for the perfect lattice as it is at 0 K, whether or not that survives to this temperature.", "The force constants were fitted to the forces in 70 randomly displaced supercells, with Born charges found by perturbation theory with r²SCAN.", "The strongest bonds set the cubic forces' share, which says little of a loosely held atom.", "The carriers' medians are weighted by the heat that each mode carries, and that of the free path needn't be the product of the other two. These medians follow whichever modes still carry the heat, so more scattering can raise them.", "Branches are counted from the lowest at each wavevector.", "The phonons' mesh has 270 wavevectors, and a listed mode's share of the heat is that of all its equivalent wavevectors together. The modes nearest Γ also stand for the longer waves that the mesh misses, so their shares, and those of the lowest frequencies, depend on the mesh.", "Tunnelling between branches is in the conductivity, and is left out of the shares of the heat and of the medians.", "An element's sites are numbered in the order in which the structure lists them.", "Wavevectors q are in the reciprocal axes of the conventional cell.", "The remaining notes are on the crystal's structure and ground state.", "The gap in r²SCAN+rVV10 is typically 20 to 30% too narrow, by our tests."], "caution": "Some of these results are doubtful; see the notes after them.", "structure": {"cell": {"a": 10.738, "b": 6.823, "c": 16.043, "beta": 100.79}, "sites": [["Ba", "4e", 0, 0.0179, 0.25], ["Ba", "8f", 0.1631, 0.4867, 0.5872], ["B", "8f", 0.1382, 0.3989, 0.8652], ["S", "8f", 0.0774, 0.2087, 0.9286], ["S", "8f", 0.1117, 0.3451, 0.3909], ["S", "8f", 0.2192, 0.316, 0.7818]], "relaxed_in": "r²SCAN+rVV10", "starting_structure": "a guess, made by putting other elements into another crystal's structure, and relaxing or resizing it with learned potentials"}, "values": {"conductivity_W_per_m_K": 0.93, "conductivity_by_axis_W_per_m_K": {"a": 1.0, "b": 0.93, "c": 0.83}, "isotopically_pure_conductivity_W_per_m_K": 0.93, "conductivity_in_100_nm_grains_W_per_m_K": 0.77, "conductivity_by_axis_within_one_100_nm_grain_W_per_m_K": {"a": 0.88, "b": 0.77, "c": 0.67}, "frequency_below_which_heat_is_carried_in_100_nm_grains_cm-1": {"50%": 44, "90%": 97}, "percent_of_heat_by_the_lowest_three_branches_in_100_nm_grains": 51, "lattice_thermal_diffusivity_mm2_per_s": 0.62, "isochoric_heat_capacity_MJ_per_m3_K": 1.49, "heat_carriers": {"median_free_path_nm": 13, "median_speed_km_per_s": 2.1, "median_lifetime_ps": 5.4, "percent_of_heat_capacity_that_carries_half_the_heat": 0.75}, "frequency_below_which_heat_is_carried_cm-1": {"50%": 39, "90%": 91}, "percent_of_heat_by_frequency_cm-1": {"0 to 20": 15, "20 to 40": 36, "40 to 60": 25, "60 to 80": 11, "80 to 100": 7, "100 to 120": 3, "over 120": 4}, "percent_of_heat_by_branch": {"1": 14, "2": 28, "3": 16, "4": 7, "5": 8, "6": 2, "7 to 66": 24}, "modes_that_carry_the_most_heat": [{"branch": 2, "at": "q = (0, 0, 1/3)", "equivalent_wavevectors": 2, "frequency_cm-1": 17, "speed_km_per_s": 2.4, "lifetime_ps": 66, "percent_of_heat": 6.0}, {"branch": 3, "at": "q = (0, 1/9, 0)", "equivalent_wavevectors": 2, "frequency_cm-1": 22, "speed_km_per_s": 4.0, "lifetime_ps": 31, "percent_of_heat": 5.5}, {"branch": 2, "at": "q = (1/5, 1/9, 0)", "equivalent_wavevectors": 4, "frequency_cm-1": 21, "speed_km_per_s": 2.4, "lifetime_ps": 25, "percent_of_heat": 3.2}, {"branch": 3, "at": "q = (1/5, 0, 0)", "equivalent_wavevectors": 2, "frequency_cm-1": 26, "speed_km_per_s": 4.1, "lifetime_ps": 13, "percent_of_heat": 2.9}, {"branch": 2, "at": "q = (0, 1/9, 1/3)", "equivalent_wavevectors": 4, "frequency_cm-1": 22, "speed_km_per_s": 2.5, "lifetime_ps": 18, "percent_of_heat": 2.6}, {"branch": 2, "at": "q = (1/5, 0, 0)", "equivalent_wavevectors": 2, "frequency_cm-1": 15, "speed_km_per_s": 2.4, "lifetime_ps": 29, "percent_of_heat": 2.1}, {"branch": 3, "at": "q = (1/5, 1/9, 0)", "equivalent_wavevectors": 4, "frequency_cm-1": 34, "speed_km_per_s": 3.8, "lifetime_ps": 6.0, "percent_of_heat": 1.9}, {"branch": 5, "at": "q = (1/5, 0, 1/3)", "equivalent_wavevectors": 2, "frequency_cm-1": 44, "speed_km_per_s": 4.0, "lifetime_ps": 10, "percent_of_heat": 1.8}], "heat_capacity_weighted_anharmonic_linewidth_percent_of_frequency": 5.0, "cubic_forces_at_classical_thermal_displacements_percent_of_harmonic": 25, "four_phonon_percent_of_heat_carrying_phonons_scattering": 13, "tunnelling_percent_of_conductivity": 21}, "ground_state": {"method": "r²SCAN+rVV10", "program": "dft", "energy_above_hull_meV_per_atom": 11, "magnetic_order": "none"}, "notes_on_the_results": {"notes": ["The conductivity would be 12% higher without four-phonon scattering, and unchanged in the relaxation-time approximation.", "Our own correction for the longest sound waves, which phono3py's mesh samples poorly, gives 12% of the conductivity.", "The grains' walls are taken to scatter every phonon. The conductivity in grains includes 0.19 W/(m K) of tunnelling, which was calculated again with the walls' scattering added to the modes' widths. The values by axis within one grain include tunnelling.", "Tunnelling isn't calculated again for the mean values without four-phonon scattering and with one isotope of each element, but is held at 0.19 W/(m K).", "By the fitted force constants, the lowest optical mode at Γ is 40 cm⁻¹, moving the atoms mostly along b, with 64% of its kinetic energy on Ba (34% on Ba2 and 30% on Ba1) and 32% on S (14% on S3); and the lowest mode of the waves that double the cell, at q = (0, 0, 1/2), is 24 cm⁻¹, with 66% of its kinetic energy on Ba (41% on Ba2 and 25% on Ba1) and 31% on S (12% on S3). Under 40 cm⁻¹ the fit can be off by tens of cm⁻¹, and can hide a weak instability. A mode can be low because its atoms are heavy, so these shares needn't show which atom is held most loosely.", "At 600 K its phonons are strongly damped. Heat then also shifts their frequencies, which is left out, and can change the value by a third or more.", "A separate calculation of its harmonic spectrum, by frozen waves, found no imaginary mode at its own wavevectors."]}, "run_times": {"this_property": ["Drawing of randomly displaced supercells: 2 s on 4 vCPUs (Intel Xeon).", "r²SCAN+rVV10 single point, 74 runs: from 8 s (110 atoms, 2 k-points) to 40 s (110 atoms, 8 k-points) on 16 vCPUs, summing to 21 min.", "r²SCAN DFPT permittivity and Born charges with their ground state (22 atoms, 30 k-points, further k-points of its own for the field's response): 29 s on 16 vCPUs (AMD EPYC).", "phono3py and FourPhonon, phonon Boltzmann transport with three-phonon scattering and randomly sampled four-phonon processes, after a fit of force constants to given forces (22 atoms, 270 three-phonon q-points): 7.3 min on 16 vCPUs (AMD EPYC).", "Together these used 7.6 vCPU-hours."]}}